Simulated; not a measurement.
{"formula": "SrRhIrSi2", "space_group": "I-4m2", "property": "relaxed structure and formation energy", "method": {"name": "r²SCAN", "program": "dft", "known_error": "On alloys and other crystals with few anions or none in our tests, it missed measured formation enthalpies by 0.05 eV per atom and volumes by 1.5% on average. Its competing phases and elements may have used one too. Put on one zero, their energies agreed within 0.13 meV per atom in nine of ten, but about one magnetic run in fifty ended in another state."}, "notes": ["A learned potential took the relaxation's first steps, and DFT finished it. No distortion of lower symmetry was looked for, except any that an order of spins or orbitals brings, so the crystal may be unstable against one.", "The values with spin–orbit coupling rest on a further run, with no atom moved. All the others leave it out.", "The hull is built from a list of measured and predicted phases of these elements, in the same method. Most of those were relaxed by a learned potential and then loosely by DFT, which in a few left the potential's cell as it was.", "In our tests the cohesive energies of 22 transition metals missed by 0.4 eV per atom on average, and a compound carries its elements' errors in proportion.", "The states at the Fermi level are averaged over about 0.1 eV.", "Our list of phases has no other structure of this formula, so none was compared."], "values": {"formation_energy_eV_per_atom": -0.977, "energy_above_hull_meV_per_atom": 0, "cohesive_energy_eV_per_atom": 5.72, "band_gap_eV": 0.0, "states_at_fermi_level_per_eV_per_atom": 0.24, "unenhanced_sommerfeld_coefficient_mJ_per_K2_per_mol_of_atoms": 0.57, "density_g_per_cm3": 8.14, "volume_Å3_per_atom": 17.9, "magnetic_order": "none", "formation_energy_with_spin_orbit_eV_per_atom": -0.967, "band_gap_with_spin_orbit_eV": 0.0, "states_at_fermi_level_with_spin_orbit_per_eV_per_atom": 0.24, "dimensions_of_bonding": 3, "is_polar": false, "nearest_neighbours_Å": {"Ir–Si": 2.39, "Rh–Si": 2.39, "Sr–Si": 3.24}, "neighbours": {"Sr": "8 Si at 3.24 Å, 4 Rh at 3.34 Å and 4 Ir at 3.34 Å [2 more Si at 3.84 Å]", "Rh": "4 Si at 2.39 Å, 4 Ir at 2.91 Å and 4 Sr at 3.34 Å", "Ir": "4 Si at 2.39 Å, 4 Rh at 2.91 Å and 4 Sr at 3.34 Å", "Si": "2 Rh at 2.39 Å, 2 Ir at 2.39 Å, 1 Si at 2.85 Å and 4 Sr at 3.24 Å [1 more Sr at 3.84 Å]"}, "lowest_mixture_of_other_formulas": [{"formula": "SrIr2Si2", "space_group": "I4/mmm", "share_of_atoms": 0.5, "formation_energy_eV_per_atom": -0.959, "structure_is_by_analogy": true}, {"formula": "SrRh2Si2", "space_group": "I4/mmm", "share_of_atoms": 0.5, "formation_energy_eV_per_atom": -0.983, "structure_is_by_analogy": true}], "energy_above_that_mixture_meV_per_atom": -6}, "structure": {"cell": {"a": 4.122, "c": 10.535}, "sites": [["Sr", "2a", 0, 0, 0], ["Rh", "2c", 0, 0.5, 0.25], ["Ir", "2d", 0, 0.5, 0.75], ["Si", "4e", 0, 0, 0.3648]], "relaxed_in": "r²SCAN", "before_relaxation": {"source": "a calculated one from the Open Quantum Materials Database", "space_group": "I-4m2", "cell": {"a": 4.152, "c": 10.455}, "sites": [["Sr", "2a", 0, 0, 0], ["Rh", "2c", 0, 0.5, 0.25], ["Ir", "2d", 0, 0.5, 0.75], ["Si", "4e", 0, 0, 0.3677]]}}, "notes_on_the_results": {"notes": ["The formation energy is relative to fcc Sr (ferromagnetic in r²SCAN, unlike the real metal; the moments lower it by about 8 meV per atom), fcc Rh, fcc Ir and diamond Si.", "The relaxed crystal is itself among the listed phases, one from OQMD.", "No lower state came from starting with parallel spins."]}, "run_times": {"relaxation_and_ground_state": ["The learned potential PET-MAD, first guess at the structure, which DFT may not use (5 atoms): 9 s on 4 vCPUs (Intel Xeon).", "r²SCAN single point, 5 runs (5 atoms): from 6 s (400 k-points, light settings) to 17 s (972 k-points) on 4 vCPUs (AMD EPYC), summing to 55 s.", "r²SCAN relaxation (5 atoms, 400 k-points, 6 steps): 16 s on 4 vCPUs (AMD EPYC).", "r²SCAN single point with band energies (5 atoms, 512 k-points, bands at 210 k-points): 20 s on 4 vCPUs (AMD EPYC).", "r²SCAN single point with density of states (5 atoms, 243 k-points, 1,944-point k-mesh for the density of states): 16 s on 4 vCPUs (AMD EPYC).", "r²SCAN+SOC single point with density of states (5 atoms, 243 k-points, 1,944-point k-mesh for the density of states): 14 s on 16 vCPUs (AMD EPYC).", "Together these used 11 vCPU-minutes."]}}